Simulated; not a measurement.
{"title": "HCl breaking the last Si–Si back bond of (*Si)SiH₂F, on Si(111), with one H on each top Si atom", "sort": "cleavage of the last back bond", "process": "chemical etching, by neutral molecules or atoms in a vacuum, with no ions, light or solvent", "equation": "(*Si)SiH₂F + HCl(g) → *SiH + SiH₂ClF(g)", "notation": "A star marks an atom that is bound to the rest of the solid, a dot a dangling bond, and (g) one molecule or atom in the gas.", "surface": "Si(111), with one H on each top Si atom. In place of one H, a further Si atom with H, H and F was bound to the surface.", "molecules": ["HCl, hydrogen chloride"], "series": [{"series": "A molecule breaks one of a surface atom's bonds (the proton's relay: none; the surface: Si(111), with one H on each top Si atom; the site: 1; the bond: to *Si (a back bond); the atom's end groups: H₂F; the atom's bonds to the solid: 1; the added atom: Si)", "what_changes": "the etchant", "here": "HCl"}, {"series": "A molecule breaks one of a surface atom's bonds (the etchant: HCl; the proton's relay: none; the surface: Si(111), with one H on each top Si atom; the site: 1; the bond: to *Si (a back bond); the atom's bonds to the solid: 1; the added atom: Si)", "what_changes": "the atom's end groups", "here": "H₂F"}], "method": {"slab": "The slab was cut from the bulk crystal, with 3 bilayers and an H-capped back. The lowest bilayer and its H are held. For this record DFT relaxed all but the 27 held atoms of the slab's 75 (Si₅₅H₁₉F), in a periodic cell of 11.53 by 11.53 Å at 120° (1.15 nm²) that is 27.5 Å high.", "dft": "Plane-wave PAW DFT, with a cutoff of 570 eV (around which the plane waves fade out), a 2×2 mesh of k-points shifted from Γ by 0.5 and 0.5 of a step, Gaussian smearing of 0.01 eV and a dipole correction. Each gas is one molecule in a box, at the same cutoff. Structures were converged on r²SCAN+rVV10's own forces, to 0.03 eV/Å unless a doubt says otherwise, by our optimiser, in which a learned potential only chooses the next point. Each energy is then a single point with a search for lower electronic states, magnetic ones included. The values in HSE06-D3(BJ), rev-vdW-DF2, RPBE and ωB97M-V are such single points on r²SCAN+rVV10's structures, and not those methods' own minima or saddles. RPBE has no dispersion term, so can put a state that dispersion binds, as it does a large adsorbed molecule, far too high.", "search": "Paths were searched with the potential PET-MAD (PET-MAD-S 1.6, learned from r²SCAN without spin), with D3(BJ) added. From 1 choice of reacting atoms it relaxed 95 poses with the bonds half made, tried to climb from 1 of them to saddles, and drove the bonds from 10 other starts, and found 11 paths, repeats included. 3 of the lowest paths were then tried in DFT. The record gives one that runs downhill from the gas if there is one, and otherwise the lowest, preferring those without side reactions. Each saddle has a negative curvature in DFT, and was followed down on both sides. A lower path, or another reaction altogether, may exist. Any barrier between the gas and the path's start wasn't searched for in DFT. Beside those counts, a second search from 21 new starts, with another learned potential, offered DFT one further path. The lowest product was also sought by a second search, from new starts.", "clusters": "A value “on a cluster” is the slab's in ωB97M-V, plus the named method's less ωB97M-V's on H12ClFSi5, which is cut from each structure around the reacting atoms, with H on its 9 cut bonds. A gas is its own cluster. Those runs are the DFT code's, all-electron and scalar-relativistic, with the functionals in x2c-TZVPPall with added diffuse functions, and with no counterpoise correction. CCSD(T) is on restricted Hartree–Fock orbitals, with a frozen core and frozen natural orbitals, in x2c-TZVPPall, and MP2 adds the step to x2c-QZVPPall with diffuse functions, without extrapolating. Whatever the cluster leaves out, such as most of a molecule's binding by dispersion, stays the hybrid's. As a test of the cut, the change from r²SCAN+rVV10 to ωB97M-V in the barrier differs by 0.01 eV between cluster and slab, or 1% of that value.", "zero_point_terms": "They are harmonic, from the vibrations of 10 atoms at and around the reacting bonds, with all the others held.", "warnings": "The optimiser's points go through the program's interface for dynamics, which can warn of a trajectory's energy whenever the search jumps to an unrelated structure. A real change of electronic state at a given structure shows against its single point, and is then listed as a doubt."}, "known_errors": ["Where 17 saddles from the same search were set against experiments, mostly for small molecules on silicon and metals, r²SCAN+rVV10's energy from the gas was off by 0.38 eV on average (70% of their mean size), and too low in 16. Against seven measured activation energies of eliminations from silanes, halodisilanes and germanes in the gas, r²SCAN+rVV10 with zero-point terms was off by 0.18 eV on average (8%), and missed our mark on the changes between like reactions (0.28 eV off, or about 100% of their mean size). On those molecules ωB97M-V (7%) and CCSD(T) (5%) met our marks. The highest step of one atom's removal didn't predict the measured activation energies of eight whole etches of Si and SiO₂, and missed our mark. Three of those, all by halogens or their atoms, had a stage for which no path to a stable product was found, and the other five were off by 0.8 eV on average (about 80%).", "In a random 44 steps with a whole barrier, a harder search from another seed moved that by a mean 0.04 eV (3%), and lowered no highest saddle by over 0.05 eV, but in two it found only a barrier 0.3 or 0.5 eV (5 or 48%) higher. Of eight with a partial or stray path, it lowered one by 1.05 eV (75% of those barriers' mean). Of 11 with no barrier, it gave a saddle in one. ", "Energies are electronic ones, extrapolated to no smearing, with no zero-point, thermal or entropy terms and no spin–orbit coupling. They hold for this slab and coverage, and the slab's size wasn't varied for this case."], "reacting_bonds": {"mechanism_searched": "The reacting Si atom gains Cl, and the Si atom from which it parts gains H.", "site_and_mechanism": "directly", "bonds_to_form": ["Si72–Cl76", "Si46–H77"], "bonds_to_break": ["Cl76–H77", "Si72–Si46"]}, "outcome": "One saddle was found on the path.", "values": [{"quantity": "barrier", "definition": "The energy of the saddle less that of the adsorbed complex. The path itself starts 0.08 eV above the latter, and no barrier between those two was calculated.", "eV": {"r²SCAN+rVV10": 1.2, "CCSD(T) on a cluster": 1.54, "HSE06-D3(BJ)": 1.34, "rev-vdW-DF2": 1.19, "RPBE": 1.49, "ωB97M-V": 1.44}, "agreement": "The slab's 4 methods with dispersion span 0.25 eV, or 21% of r²SCAN+rVV10's value.", "zero_point_term_to_add_eV": {"r²SCAN+rVV10": -0.05}}, {"quantity": "saddle's energy from the gas", "definition": "The energy of the saddle less that of the reactants apart. It's negative where the saddle lies below the gas's level.", "eV": {"r²SCAN+rVV10": 0.99, "CCSD(T) on a cluster": 1.32, "HSE06-D3(BJ)": 1.09, "rev-vdW-DF2": 0.98, "RPBE": 1.5, "ωB97M-V": 1.22}, "agreement": "The slab's 4 methods with dispersion agree on the sign, and span 0.24 eV, or 24% of r²SCAN+rVV10's value. RPBE, without dispersion, has the same sign as r²SCAN+rVV10.", "zero_point_term_to_add_eV": {"r²SCAN+rVV10": 0.0}}, {"quantity": "reverse barrier", "definition": "The energy of the saddle less that of the path's end.", "eV": {"r²SCAN+rVV10": 1.99, "CCSD(T) on a cluster": 2.32, "HSE06-D3(BJ)": 1.97, "rev-vdW-DF2": 1.89, "RPBE": 2.31, "ωB97M-V": 2.27}, "agreement": "The slab's 4 methods with dispersion span 0.38 eV, or 19% of r²SCAN+rVV10's value.", "zero_point_term_to_add_eV": {"r²SCAN+rVV10": -0.07}}, {"quantity": "adsorption energy", "definition": "The energy of the adsorbed complex less that of the reactants apart. It's negative where the gas binds, before it reacts. Only places near the reacting sites were searched.", "eV": {"r²SCAN+rVV10": -0.21, "CCSD(T) on a cluster": -0.22, "HSE06-D3(BJ)": -0.25, "rev-vdW-DF2": -0.21, "RPBE": 0.01, "ωB97M-V": -0.22}, "agreement": "The slab's 4 methods with dispersion agree on the sign, and span 0.04 eV, or 19% of r²SCAN+rVV10's value.", "zero_point_term_to_add_eV": {"r²SCAN+rVV10": 0.04}}, {"quantity": "reaction energy", "definition": "The energy of the products apart less that of the reactants apart. It's negative where the step releases energy. The surface after was relaxed from this path's end, and may not be in its lowest form.", "eV": {"r²SCAN+rVV10": -0.83, "CCSD(T) on a cluster": -0.79, "HSE06-D3(BJ)": -0.63, "rev-vdW-DF2": -0.73, "RPBE": -0.93, "ωB97M-V": -0.84}, "agreement": "The slab's 4 methods with dispersion agree on the sign, and span 0.21 eV, or 25% of r²SCAN+rVV10's value. RPBE, without dispersion, has the same sign as r²SCAN+rVV10.", "zero_point_term_to_add_eV": {"r²SCAN+rVV10": 0.06}}, {"quantity": "reaction energy before anything leaves", "definition": "The energy of the path's end less that of the reactants apart.", "eV": {"r²SCAN+rVV10": -1.0, "CCSD(T) on a cluster": -1.0, "HSE06-D3(BJ)": -0.88, "rev-vdW-DF2": -0.91, "RPBE": -0.82, "ωB97M-V": -1.05}, "agreement": "The slab's 4 methods with dispersion agree on the sign, and span 0.17 eV, or 17% of r²SCAN+rVV10's value. RPBE, without dispersion, has the same sign as r²SCAN+rVV10.", "zero_point_term_to_add_eV": {"r²SCAN+rVV10": 0.07}}, {"quantity": "desorption energy of what leaves", "definition": "The energy of the products apart less that of the path's end. It includes the surface's relaxation afterwards, and no barrier to it was searched for.", "eV": {"r²SCAN+rVV10": 0.17, "CCSD(T) on a cluster": 0.21, "HSE06-D3(BJ)": 0.26, "rev-vdW-DF2": 0.18, "RPBE": -0.12, "ωB97M-V": 0.21}, "agreement": "The slab's 4 methods with dispersion agree on the sign, and span 0.09 eV, or 53% of r²SCAN+rVV10's value. RPBE, without dispersion, has the opposite sign to r²SCAN+rVV10.", "zero_point_term_to_add_eV": {"r²SCAN+rVV10": -0.01}}], "rate_constants": {"about": "log₁₀ of rates in s⁻¹ over one saddle at one site, by harmonic transition-state theory. Each takes its method's energies, and r²SCAN+rVV10's quantum vibrations of the atoms that the zero-point terms cover, with those under 50 cm⁻¹ raised to that. The spread is that of the methods with dispersion. It isn't the whole error, since tunnelling, other paths, anharmonic motion and the other atoms' entropy are left out. None is given where a barrier is too low for the theory, or from a molecule that the method binds by under 3kT. They haven't been checked against measurements, and aren't rates of growth or etching.", "tables": [{"of": "From the gas over the saddle. It's for a free site and an ideal gas at 1 Torr, and holds while adsorbed molecules mostly desorb again. None is given where they would mostly fill the site.", "rates": [{"celsius": 25, "log10_per_second": {"r²SCAN+rVV10": -14.4, "CCSD(T) on a cluster": -20.0, "HSE06-D3(BJ)": -16.0, "rev-vdW-DF2": -14.2, "RPBE": -23.0, "ωB97M-V": -18.3}, "spread_in_decades": 5.8}, {"celsius": 250, "log10_per_second": {"r²SCAN+rVV10": -7.3, "CCSD(T) on a cluster": -10.5, "HSE06-D3(BJ)": -8.2, "rev-vdW-DF2": -7.2, "RPBE": -12.2, "ωB97M-V": -9.5}, "spread_in_decades": 3.3}, {"celsius": 600, "log10_per_second": {"r²SCAN+rVV10": -3.4, "CCSD(T) on a cluster": -5.3, "HSE06-D3(BJ)": -4.0, "rev-vdW-DF2": -3.3, "RPBE": -6.3, "ωB97M-V": -4.7}, "spread_in_decades": 2.0}]}, {"of": "From the adsorbed complex over the saddle. The molecule can desorb instead, so this doesn't rank gases by how readily they react.", "rates": [{"celsius": 25, "log10_per_second": {"r²SCAN+rVV10": -8.1, "CCSD(T) on a cluster": -13.8, "HSE06-D3(BJ)": -10.3, "rev-vdW-DF2": -7.9, "RPBE": null, "ωB97M-V": -12.2}, "spread_in_decades": 5.9}, {"celsius": 250, "log10_per_second": {"r²SCAN+rVV10": 0.2, "CCSD(T) on a cluster": -3.1, "HSE06-D3(BJ)": -1.1, "rev-vdW-DF2": 0.3, "RPBE": null, "ωB97M-V": -2.1}, "spread_in_decades": 3.4}]}, {"of": "Backwards from the path's end over the saddle. The molecule can desorb instead, so this doesn't rank gases by how readily they react.", "rates": [{"celsius": 25, "log10_per_second": {"r²SCAN+rVV10": -20.8, "CCSD(T) on a cluster": -26.3, "HSE06-D3(BJ)": -20.4, "rev-vdW-DF2": -19.1, "RPBE": null, "ωB97M-V": -25.5}, "spread_in_decades": 7.2}, {"celsius": 250, "log10_per_second": {"r²SCAN+rVV10": -6.8, "CCSD(T) on a cluster": -9.9, "HSE06-D3(BJ)": -6.6, "rev-vdW-DF2": -5.8, "RPBE": null, "ωB97M-V": -9.4}, "spread_in_decades": 4.1}, {"celsius": 600, "log10_per_second": {"r²SCAN+rVV10": null, "CCSD(T) on a cluster": null, "HSE06-D3(BJ)": 0.8, "rev-vdW-DF2": null, "RPBE": null, "ωB97M-V": null}}]}]}, "notes": ["A separate search over sites and conformers found no product of this equation alone that lies more than 0.05 eV below this path's."], "states": {"about": "All of these are r²SCAN+rVV10's, unless a key names another method. An atom's number is its place in the cell, and a bonded neighbour is any atom within about 1.3 times the sum of the covalent radii, which at a saddle can be a mere contact. Energies count from the surface before the step, with any arriving gas far away. An imaginary wavenumber is from DFT's curvature along a direction that the optimiser's model gave, so its size is a lower limit. Stiff vibrations are the harmonic ones above 1300 cm⁻¹, of the atoms around the reacting bonds alone. Bader's charges are left out where their basins were doubtful, and on a slab with covalent bonds between like atoms, where their signs can mislead. Löwdin's are on another scale, and are too positive by the electrons that their orbitals miss, as their mean shows. A slab's gap and edges are those of the whole thin slab at its k-points, surface states and underside included, so they aren't the material's own. Those points omit Γ, so they can overstate even the slab's gap, and serve only to compare states. Where a molecule has no bound empty level, its LUMO is a state of its box. The dipole is the whole cell's, and is positive where its positive end is on top.", "in_order": [{"state": "the surface before the step", "is": "a minimum", "lengths_Å": {"Si72–Si46": 2.34}, "stiff_vibrations_per_cm": [2206, 2215], "bonded_neighbours_Å": {"Si46": "Si72 2.34, Si45 2.35, Si37 2.35, Si43 2.35", "Si72": "H74 1.48, H73 1.48, F75 1.61, Si46 2.34"}, "loewdin_charges_e": {"Si46": -0.03, "Si72": 0.94, "mean of all atoms": 0.04}, "gap_eV": {"r²SCAN+rVV10": 1.42, "HSE06-D3(BJ)": 1.85}, "band_edges_from_the_vacuum_eV": {"r²SCAN+rVV10": {"highest_filled": -5.16, "lowest_empty": -3.74}, "HSE06-D3(BJ)": {"highest_filled": -5.41, "lowest_empty": -3.56}}, "dipole_e_Å": -0.07}, {"state": "the arriving gas", "is": "a molecule of HCl", "lengths_Å": {"Cl76–H77": 1.28}, "stiff_vibrations_per_cm": [2973], "bonded_neighbours_Å": {"Cl76": "H77 1.28", "H77": "Cl76 1.28"}, "loewdin_charges_e": {"Cl76": -0.19, "H77": 0.28, "mean of all atoms": 0.05}, "homo_lumo_gap_eV": {"r²SCAN+rVV10": 7.77, "HSE06-D3(BJ)": 8.29}}, {"state": "the adsorbed complex", "is": "a minimum off the path, the lowest that was found with the gas whole, which may lie at another site", "energy_eV": -0.21, "lengths_Å": {"Cl76–H77": 1.29, "H77–F75": 1.96, "Cl76–F75": 3.24}, "stiff_vibrations_per_cm": [2212, 2223, 2858], "bonded_neighbours_Å": {"F75": "Si72 1.62", "Cl76": "H77 1.29", "H77": "Cl76 1.29"}, "loewdin_charges_e": {"F75": -0.49, "Cl76": -0.21, "H77": 0.27, "mean of all atoms": 0.04}, "gap_eV": {"r²SCAN+rVV10": 1.42, "HSE06-D3(BJ)": 1.85}, "dipole_e_Å": -0.18}, {"state": "the path's start", "is": "a minimum", "energy_eV": -0.13, "lengths_Å": {"Si72–Cl76": 4.11, "Si46–H77": 4.72, "Cl76–H77": 1.29, "Si72–Si46": 2.34}}, {"state": "the saddle", "is": "a saddle", "energy_eV": 0.99, "lengths_Å": {"Si72–Cl76": 2.58, "Si46–H77": 1.8, "Cl76–H77": 1.73, "Si72–Si46": 2.62}, "angles_deg": {"H77–Cl76–Si72": 41, "Si46–Si72–Cl76": 85, "Cl76–H77–Si46": 167, "Si72–Si46–H77": 41}, "imaginary_wavenumber_per_cm": 702, "stiff_vibrations_per_cm": [1363, 2281, 2320], "bonded_neighbours_Å": {"Si46": "H77 1.80, Si37 2.35, Si45 2.35, Si43 2.36, Si72 2.62", "Si72": "H74 1.47, H73 1.47, H77 1.72, F75 1.62, Cl76 2.58, Si46 2.62", "Cl76": "Si72 2.58", "H77": "Si72 1.72, Si46 1.80"}, "loewdin_charges_e": {"Si46": 0.09, "Si72": 1.04, "Cl76": -0.39, "H77": 0.09, "mean of all atoms": 0.04}, "gap_eV": {"r²SCAN+rVV10": 1.42, "HSE06-D3(BJ)": 1.85}, "dipole_e_Å": -0.24}, {"state": "the path's end", "is": "a minimum", "energy_eV": -1.0, "lengths_Å": {"Si72–Cl76": 2.04, "Si46–H77": 1.5, "Cl76–H77": 3.35, "Si72–Si46": 4.48}, "stiff_vibrations_per_cm": [2150, 2272, 2284], "bonded_neighbours_Å": {"Si46": "H77 1.50, Si45 2.35, Si37 2.35, Si43 2.35", "Si72": "H74 1.47, H73 1.47, F75 1.59, Cl76 2.04", "Cl76": "Si72 2.04", "H77": "Si46 1.50"}, "loewdin_charges_e": {"Si46": 0.16, "Si72": 1.23, "Cl76": -0.24, "H77": -0.07, "mean of all atoms": 0.04}, "gap_eV": {"r²SCAN+rVV10": 1.42, "HSE06-D3(BJ)": 1.85}, "dipole_e_Å": 0.2}, {"state": "the surface after the step", "is": "a minimum", "lengths_Å": {"Si46–H77": 1.5}, "stiff_vibrations_per_cm": [2145], "bonded_neighbours_Å": {"Si46": "H77 1.50, Si45 2.35, Si37 2.35, Si43 2.35", "H77": "Si46 1.50"}, "loewdin_charges_e": {"Si46": 0.15, "H77": -0.05, "mean of all atoms": 0.04}, "gap_eV": {"r²SCAN+rVV10": 1.42, "HSE06-D3(BJ)": 1.85}, "band_edges_from_the_vacuum_eV": {"r²SCAN+rVV10": {"highest_filled": -5.04, "lowest_empty": -3.62}, "HSE06-D3(BJ)": {"highest_filled": -5.27, "lowest_empty": -3.43}}, "dipole_e_Å": 0.0}, {"state": "the leaving gas", "is": "a molecule of SiH₂ClF", "lengths_Å": {"Si72–Cl76": 2.03}, "stiff_vibrations_per_cm": [2274, 2285], "bonded_neighbours_Å": {"Si72": "H74 1.47, H73 1.47, F75 1.59, Cl76 2.03", "Cl76": "Si72 2.03"}, "loewdin_charges_e": {"Si72": 1.26, "Cl76": -0.24, "mean of all atoms": 0.06}, "homo_lumo_gap_eV": {"r²SCAN+rVV10": 7.66, "HSE06-D3(BJ)": 8.25}}]}, "structures": {"about": "Positions in Å of the reacting groups and the atoms that hold them, with the vacuum along +z. The minima and saddles are r²SCAN+rVV10's. The slab is periodic in its plane, so two bonded atoms may be printed a cell apart.", "the path's start": "Si37 5.77 5.55 13.77; Si43 1.92 5.54 13.77; Si45 3.84 2.22 13.77; Si46 3.84 4.44 14.54; Si72 3.77 4.50 16.88; H73 3.67 5.90 17.36; H74 2.63 3.71 17.41; F75 5.12 3.88 17.46; Cl76 0.45 6.46 18.31; H77 1.11 7.05 17.37", "the saddle": "Si37 5.79 5.56 13.80; Si43 1.90 5.56 13.81; Si45 3.85 2.19 13.80; Si46 3.85 4.44 14.51; Si72 4.40 4.12 17.04; H73 4.98 5.29 17.72; H74 3.68 3.03 17.72; F75 5.73 3.35 16.53; Cl76 2.20 5.39 17.45; H77 3.15 4.84 16.12", "the path's end": "Si37 5.77 5.55 13.79; Si43 1.92 5.55 13.77; Si45 3.84 2.22 13.76; Si46 3.84 4.44 14.53; Si72 4.82 5.34 18.80; H73 5.40 5.62 20.13; H74 4.19 4.02 18.71; F75 5.99 5.42 17.73; Cl76 3.44 6.77 18.37; H77 3.82 4.41 16.02"}, "run_times": ["relaxations with the learned potential PET-MAD and D3(BJ) (75 atoms): 47 s on 8 vCPUs (Intel Xeon).", "r²SCAN+rVV10 relaxation, with the learned potential PET-MAD choosing the steps, 10 runs (72 to 77 atoms): 29 to 86 s each on 16 vCPUs (AMD EPYC, Intel Xeon).", "r²SCAN+rVV10 single point, with a search for lower electronic states, 13 runs (72 to 77 atoms): 46 to 169 s each on 16 vCPUs (AMD EPYC, Intel Xeon).", "search for the step's paths with the learned potential PET-MAD and D3(BJ) (77 atoms): 881 s on 16 vCPUs (AMD EPYC).", "starts for a second search with the learned potential PET-MAD and D3(BJ) (77 atoms): 121 s on 8 vCPUs (Intel Xeon).", "searches for saddles and their ends with a learned potential, and not DFT (77 atoms): 38 s on one shared H100.", "single points on a second search's paths with the learned potential PET-MAD and D3(BJ) (77 atoms): 30 s on 4 vCPUs (AMD EPYC).", "r²SCAN+rVV10 relaxation of a molecule in the DFT code, with the learned potential PET-MAD choosing the steps, 3 runs (2 to 5 atoms): 14 to 31 s each on 8 vCPUs (AMD EPYC).", "r²SCAN+rVV10 single point of a molecule in the DFT code, with a search for lower electronic states, 3 runs (2 to 5 atoms): 14 to 30 s each on 8 vCPUs (AMD EPYC, Intel Xeon).", "r²SCAN+rVV10 search for saddles and their ends in the DFT code, with the learned potential PET-MAD choosing the steps (77 atoms): 582 s on 16 vCPUs (AMD EPYC).", "search for the lowest product with the learned potential PET-MAD and D3(BJ) (77 atoms): 52 s on 16 vCPUs (AMD EPYC).", "first guesses at the step's saddles with the learned potential PET-MAD and D3(BJ) (77 atoms): 193 s on 16 vCPUs (AMD EPYC).", "relaxations with a learned potential, and not DFT (72 atoms): 10 s on one shared H100.", "checks of the proposed structures with the learned potential PET-MAD and D3(BJ) (77 atoms): 20 s on 8 vCPUs (Intel Xeon).", "rev-vdW-DF2 single point of a molecule in the DFT code, with a search for lower electronic states, 2 runs (2 to 5 atoms): 11 to 20 s each on 8 vCPUs (AMD EPYC).", "RPBE single point of a molecule in the DFT code, with a search for lower electronic states, 2 runs (2 to 5 atoms): 6 to 11 s each on 8 vCPUs (AMD EPYC).", "HSE06-D3(BJ) single point of a molecule in the DFT code, with a search for lower electronic states, 2 runs (2 to 5 atoms): 11 to 24 s each on 8 vCPUs (AMD EPYC, Intel Xeon).", "ωB97M-V single point of a molecule in the DFT code, with a search for lower electronic states, 2 runs (2 to 5 atoms): 27 to 63 s each on 8 vCPUs (AMD EPYC).", "rev-vdW-DF2 single point, with a search for lower electronic states (75 atoms): 39 s on 16 vCPUs (AMD EPYC).", "RPBE single point, with a search for lower electronic states (75 atoms): 31 s on 16 vCPUs (AMD EPYC).", "HSE06-D3(BJ) single point, with a search for lower electronic states (75 atoms): 14 s on one H200.", "ωB97M-V single point, with a search for lower electronic states (75 atoms): 36 s on one H200.", "rev-vdW-DF2 single points on 4 structures in the DFT code, with a search for lower electronic states (77 atoms): 200 s on 16 vCPUs (Intel Xeon).", "RPBE single points on 4 structures in the DFT code, with a search for lower electronic states (77 atoms): 145 s on 16 vCPUs (AMD EPYC).", "HSE06-D3(BJ) single points on 4 structures in the DFT code, with a search for lower electronic states (77 atoms): 51 s on one H200.", "ωB97M-V single points on 4 structures in the DFT code, with a search for lower electronic states (77 atoms): 159 s on one H200.", "r²SCAN+rVV10 force constants by finite differences in the DFT code, 5 runs (72 to 77 atoms): 339 to 797 s each on 16 vCPUs (AMD EPYC, Intel Xeon).", "r²SCAN+rVV10 force constants by finite differences in the DFT code, 2 runs (2 to 5 atoms): 23 to 92 s each on 8 vCPUs (AMD EPYC).", "single points of a molecule or a capped cluster in HSE06-D3(BJ), ωB97M-V, r²SCAN+rVV10, in a triple-zeta basis, in the DFT code, 7 runs (2 to 19 atoms): 3 to 27 s each on 8 vCPUs (AMD EPYC, Intel Xeon).", "CCSD(T) of a molecule or a capped cluster in a triple-zeta basis, with MP2 in a quadruple-zeta one, in the DFT code, 4 runs (17 to 19 atoms): 37 to 170 s each on 16 vCPUs (AMD EPYC, Intel Xeon).", "CCSD(T) of a molecule or a capped cluster in a triple-zeta basis, with MP2 in a quadruple-zeta one, in the DFT code, 3 runs (2 to 14 atoms): 3 to 42 s each on 8 vCPUs (AMD EPYC)."]}